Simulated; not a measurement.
{"formula": "La2RuZn16", "space_group": "R3m", "property": "relaxed structure and formation energy", "method": {"name": "r²SCAN", "program": "dft", "known_error": "On alloys and other crystals with few anions or none in our tests, it missed measured formation enthalpies by 0.05 eV per atom and volumes by 1.5% on average. Its competing phases and elements may have used any of our builds. Put on one zero, their energies agreed within 0.13 meV per atom in nine of ten, but about one magnetic run in fifty ended in another state."}, "notes": ["A learned potential took the relaxation's first steps, and DFT finished it. No distortion of lower symmetry was looked for, except any that an order of spins or orbitals brings, so the crystal may be unstable against one.", "The hull is built from a list of measured and predicted phases of these elements, in the same method. Most of those were relaxed by a learned potential and then loosely by DFT, which in a few left the potential's cell as it was.", "In our tests the cohesive energies of 22 transition metals missed by 0.4 eV per atom on average, and a compound carries its elements' errors in proportion.", "The states at the Fermi level are averaged over about 0.1 eV.", "A label such as La1 counts that element's sites, in the structure's order.", "The formation energy is relative to double hcp La, hcp Ru and hcp Zn.", "Our list of phases has no other structure of this formula, so none was compared."], "structure": {"cell": {"a": 9.024, "c": 13.125}, "sites": [["La", "3a", 0, 0, 0], ["La", "3a", 0, 0, 0.3294], ["Ru", "3a", 0, 0, 0.5575], ["Zn", "3a", 0, 0, 0.7567], ["Zn", "9b", 0.1636, 0.8364, 0.4904], ["Zn", "9b", 0.1673, 0.8327, 0.1463], ["Zn", "9b", 0.1694, 0.8306, 0.8389], ["Zn", "18c", 0.0522, 0.3856, 0.3229]], "relaxed_in": "r²SCAN", "before_relaxation": {"source": "a calculated one from the Alexandria database", "space_group": "R3m", "cell": {"a": 9.133, "c": 13.277}, "sites": [["La", "3a", 0, 0, 0], ["La", "3a", 0, 0, 0.33], ["Ru", "3a", 0, 0, 0.5582], ["Zn", "3a", 0, 0, 0.7572], ["Zn", "9b", 0.1625, 0.8375, 0.4907], ["Zn", "9b", 0.1665, 0.8335, 0.1444], ["Zn", "9b", 0.1704, 0.8296, 0.8412], ["Zn", "18c", 0.0508, 0.3841, 0.3233]]}}, "values": {"formation_energy_eV_per_atom": -0.279, "energy_above_hull_meV_per_atom": 15, "cohesive_energy_eV_per_atom": 2.26, "band_gap_eV": 0.0, "states_at_fermi_level_per_eV_per_atom": 0.4, "unenhanced_sommerfeld_coefficient_mJ_per_K2_per_mol_of_atoms": 0.95, "density_g_per_cm3": 7.67, "volume_Å3_per_atom": 16.24, "magnetic_order": "none", "dimensions_of_bonding": 3, "is_polar": true, "nearest_neighbours_Å": {"Zn–Zn": 2.54, "Ru–Zn": 2.61, "La–Ru": 2.99, "La–Zn": 3.19}, "neighbours": {"La1": "19 Zn at 3.19 to 3.52 Å", "La2": "1 Ru at 2.99 Å and 18 Zn at 3.26 to 3.55 Å", "Ru": "13 Zn at 2.61 to 2.85 Å and 1 La at 2.99 Å", "Zn1": "1 Ru at 2.61 Å, 12 Zn (3 at 2.79 and 9 at 2.86 Å) and 1 La at 3.19 Å", "Zn2": "9 Zn at 2.54 to 2.79 Å, 1 Ru at 2.70 Å and 2 La at 3.32 and 3.52 Å [icosahedron]", "Zn3": "8 Zn at 2.58 to 2.85 Å, 1 Ru at 2.79 Å and 3 La (1 at 3.24, 1 at 3.26 and 1 at 3.55 Å)", "Zn4": "9 Zn at 2.61 to 2.86 Å and 3 La (1 at 3.29, 1 at 3.39 and 1 at 3.42 Å) [distorted icosahedron]", "Zn5": "9 Zn at 2.54 to 2.86 Å, 1 Ru at 2.85 Å and 2 La at 3.27 Å [distorted icosahedron]"}, "lowest_mixture_of_other_formulas": [{"formula": "La3Zn22", "space_group": "I4_1/amd", "share_of_atoms": 0.726, "formation_energy_eV_per_atom": -0.314, "structure_is_from": "the Materials Project"}, {"formula": "La2Ru3Zn14", "space_group": "R-3m", "share_of_atoms": 0.172, "formation_energy_eV_per_atom": -0.276, "structure_is_from": "our own calculations"}, {"formula": "RuZn3", "space_group": "I4/mmm", "share_of_atoms": 0.102, "formation_energy_eV_per_atom": -0.175, "structure_is_from": "the Materials Project"}], "energy_above_that_mixture_meV_per_atom": 15}, "notes_on_the_results": {"notes": ["The relaxed crystal is itself among the listed phases, one from Alexandria.", "No lower state came from starting with parallel or opposed spins."]}, "run_times": {"relaxation_and_ground_state": ["The learned potential PET-MAD, first guess at the structure, which DFT may not use (19 atoms): 10 s on 4 vCPUs (Intel Xeon).", "r²SCAN single point, 3 runs (19 atoms): from 18 s (128 k-points, light settings) to 24 s (32 k-points, spin-polarised) on 4 vCPUs (AMD EPYC), summing to 61 s.", "r²SCAN single point, 6 runs: from 12 s (19 atoms, 5×5×5 k-mesh, spin-polarised, light settings) to 29 s (38 atoms, 64 k-points, spin-polarised, light settings) on 16 vCPUs (AMD EPYC), summing to 1.9 min.", "r²SCAN relaxation (19 atoms, 112 k-points, 5 steps): 16 s on 16 vCPUs (AMD EPYC).", "r²SCAN single point with band energies (19 atoms, 175 k-points, bands at 98 k-points): 28 s on 16 vCPUs (AMD EPYC).", "Together these used 48 vCPU-minutes."]}}